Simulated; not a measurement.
{"formula": "AcFeIrO6", "space_group": "P312", "property": "effective masses", "method": {"name": "r²SCAN+U without spin–orbit coupling or phonons, as the bare bands' conductivity masses, averaged over each edge's carriers at 300 K", "program": "The DFT code and BoltzTraP2 26.3.1"}, "notes": ["A carrier's mass is the harmonic mean over directions.", "The distance to the next band is the least at one k-point, among the states within 0.1 eV of the edge.", "Spin–orbit coupling on its heavy atoms can change the masses markedly.", "The moments are held in their order, which a real crystal may have lost at 300 K. Another order, even of nearly the same energy, can halve or double a heavy mass.", "Values are capped at 50 mₑ. A heavier mass is only rough, and the interpolation's noise can make it far too light.", "These masses can depend strongly on the U, and with the same U two codes differed by a quarter in one of our tests. Real carriers in such a crystal may hop as small polarons, which are left out.", "The remaining notes are on the crystal's structure and ground state.", "The magnetic orders were compared without spin–orbit coupling, which is strong on Ir, and can change which is lowest.", "r²SCAN+U can choose the wrong magnetic order, or give one to a crystal that really has none."], "caution": "Some of these results are doubtful; see the notes after them.", "values": {"electron_mass_mₑ": 1.1, "electron_masses_by_direction_mₑ": {"in the ab plane": 0.75, "along c": "over 50"}, "electron_density_of_states_mass_mₑ": 1.9, "effective_density_of_conduction_states_at_300_K_per_cm3": 6.6e+19, "distance_to_the_next_conduction_band_of_its_spin_eV": 0.42, "hole_mass_mₑ": 5.2, "hole_masses_by_direction_mₑ": {"in the ab plane": 5.0, "along c": 5.5}, "hole_density_of_states_mass_mₑ": 8.3, "effective_density_of_valence_states_at_300_K_per_cm3": 6e+20, "distance_to_the_next_valence_band_of_its_spin_eV": 0.0}, "structure": {"cell": {"a": 5.231, "c": 5.31}, "sites": [["Fe", "1a", 0, 0, 0], ["Ac", "1d", "1/3", "2/3", 0.5], ["Ir", "1e", "2/3", "1/3", 0], ["O", "6l", 0.345, 0.0495, 0.7959]], "relaxed_in": "r²SCAN+U (U = 2.5 eV on Fe)", "starting_structure": "a calculated one from the Alexandria database"}, "ground_state": {"method": "r²SCAN+U", "program": "dft", "energy_above_hull_meV_per_atom": 0, "magnetic_order": "antiferromagnetic"}, "notes_on_the_results": {"notes": ["Electrons: 0.75 mₑ in the ab plane and 4400 along c, with a harmonic mean of 1.12. Their density-of-states mass, with all bands and valleys, is 1.91 mₑ. At the edge's own wavevector, the next band of its spin lies 0.52 eV higher. Among the states within 0.1 eV of the edge, that vertical distance falls to about 0.42 eV.", "HSE06 puts a band edge in another valley, so the masses may differ from these.", "The gap of these bands, 0.58 eV, is well under HSE06's, 1.53, but HSE06 can overstate the gaps of such compounds, so either may be the nearer.", "The real crystal may be a metal, without these band edges.", "The magnetic cell is twice as large as the crystal's primitive cell. That folds the bands, so the next band can be the same one, brought from another wavevector.", "The remaining notes are on the crystal's structure and ground state.", "The crystal has moments on Ir, which has no U, and in our tests on such compounds the gap in r²SCAN+U was typically a third of HSE06's."], "on_the_method": {"known_error": "We have no test on magnets or on bands as narrow as its holes', whose masses depend strongly on the functional and the U, and whose real carriers often hop as small polarons."}}, "run_times": {"this_property": ["r²SCAN+U single point with band energies, 6 runs (18 atoms, 196 k-points, spin-polarised): from 14 s (bands at 1 k-point) to 67 s (bands at 320 k-points) on 16 vCPUs (AMD EPYC), summing to 4.1 min.", "BoltzTraP2, band interpolation and Boltzmann transport (18 atoms, 12 bands, 258 irreducible k-points): 7 s on 4 vCPUs (Intel Xeon).", "Together these used 66 vCPU-minutes."]}}